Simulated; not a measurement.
{"formula": "Ti2MnCoPt2Ga2", "space_group": "P-4m2", "property": "relaxed structure and formation energy", "method": {"name": "r²SCAN", "program": "dft", "known_error": "On magnetic metals in our tests, it missed measured formation enthalpies by 0.08 eV per atom and volumes by 2% on average. Its competing phases and elements may have used any of our builds. Put on one zero, their energies agreed within 0.13 meV per atom in nine of ten, but about one magnetic run in fifty ended in another state."}, "notes": ["A learned potential took the relaxation's first steps, and DFT finished it. No distortion of lower symmetry was looked for, except any that an order of spins or orbitals brings, so the crystal may be unstable against one.", "The values with spin–orbit coupling rest on a further run, with no atom moved and the spins started along c. All the others leave it out.", "The hull is built from a list of measured and predicted phases of these elements, in the same method. Most of those were relaxed by a learned potential and then loosely by DFT, which in a few left the potential's cell as it was.", "In our tests the cohesive energies of 22 transition metals missed by 0.4 eV per atom on average, and a compound carries its elements' errors in proportion.", "The states at the Fermi level are averaged over about 0.1 eV.", "A label such as Pt1 counts that element's sites, in the structure's order.", "Our list of phases has no other structure of this formula, so none was compared.", "r²SCAN puts the magnetic metals Cr, Fe and Co too low in energy beside many of their compounds, so one that has been made can seem unstable, most of all where that element is among its competing phases. In our tests, the formation energies of CoSb, Co₂P, Zr₂Co, HfCo₂, FeGe, FeSi and Cr₃Si lay about 0.1 to 0.2 eV per atom above measured ones, but those of Pt's alloys with Cr or Fe (CrPt₃, FePt, FePt₃ and Fe₃Pt) lay about as far below.", "r²SCAN can give a metal moments that are too large, or that the real one lacks, and can choose the wrong order."], "caution": "Some of these results are doubtful; see the notes after them.", "structure": {"cell": {"a": 4.298, "c": 6.208}, "sites": [["Ti", "2g", 0, 0.5, 0.255], ["Mn", "1a", 0, 0, 0], ["Co", "1c", 0.5, 0.5, 0.5], ["Pt", "1b", 0.5, 0.5, 0], ["Pt", "1d", 0, 0, 0.5], ["Ga", "2g", 0, 0.5, 0.7462]], "relaxed_in": "r²SCAN", "before_relaxation": {"source": "a calculated one from the Open Quantum Materials Database", "space_group": "P-4m2", "cell": {"a": 4.279, "c": 6.087}, "sites": [["Ti", "2g", 0, 0.5, 0.2515], ["Mn", "1a", 0, 0, 0], ["Co", "1c", 0.5, 0.5, 0.5], ["Pt", "1b", 0.5, 0.5, 0], ["Pt", "1d", 0, 0, 0.5], ["Ga", "2g", 0, 0.5, 0.7472]]}}, "values": {"formation_energy_eV_per_atom": -0.652, "energy_above_hull_meV_per_atom": 94, "cohesive_energy_eV_per_atom": 4.95, "band_gap_eV": 0.0, "states_at_fermi_level_per_eV_per_atom": 0.67, "unenhanced_sommerfeld_coefficient_mJ_per_K2_per_mol_of_atoms": 1.58, "density_g_per_cm3": 10.7, "volume_Å3_per_atom": 14.34, "magnetic_order": "ferrimagnetic", "kind_of_order_is_decided_in_this_method": false, "net_moment_μB_per_formula_unit": 1.25, "formation_energy_with_spin_orbit_eV_per_atom": -0.648, "band_gap_with_spin_orbit_eV": 0.0, "states_at_fermi_level_with_spin_orbit_per_eV_per_atom": 0.67, "dimensions_of_bonding": 3, "is_polar": false, "nearest_neighbours_Å": {"Ti–Co": 2.63, "Ti–Pt": 2.63, "Co–Ga": 2.64, "Pt–Ga": 2.64, "Mn–Ga": 2.66}, "neighbours": {"Ti": "2 Co at 2.63 Å, 4 Pt (2 at 2.63 and 2 at 2.67 Å), 2 Mn at 2.67 Å and 5 Ga (4 at 3.04 and 1 at 3.05 Å)", "Mn": "4 Ga at 2.66 Å, 4 Ti at 2.67 Å and 6 Pt (4 at 3.04 and 2 at 3.10 Å)", "Co": "4 Ti at 2.63 Å, 4 Ga at 2.64 Å and 6 Pt (4 at 3.04 and 2 at 3.10 Å)", "Pt1": "4 Ga at 2.66 Å, 4 Ti at 2.67 Å, 4 Mn at 3.04 Å and 2 Co at 3.10 Å", "Pt2": "4 Ti at 2.63 Å, 4 Ga at 2.64 Å, 4 Co at 3.04 Å and 2 Mn at 3.10 Å", "Ga": "2 Co at 2.64 Å, 4 Pt (2 at 2.64 and 2 at 2.66 Å), 2 Mn at 2.66 Å and 5 Ti (4 at 3.04 and 1 at 3.05 Å)"}, "lowest_mixture_of_other_formulas": [{"formula": "TiPtGa", "space_group": "P-62c", "share_of_atoms": 0.562, "formation_energy_eV_per_atom": -0.909, "structure_is_by_analogy": true}, {"formula": "Co2TiGa", "space_group": "Fm-3m", "share_of_atoms": 0.25, "formation_energy_eV_per_atom": -0.509, "structure_is_from": "the Materials Project"}, {"formula": "Mn3Pt", "space_group": "I4/mmm", "share_of_atoms": 0.125, "formation_energy_eV_per_atom": -0.479, "structure_is_by_analogy": true}, {"formula": "MnPt", "space_group": "P4/mmm", "share_of_atoms": 0.062, "formation_energy_eV_per_atom": -0.76, "structure_is_from": "the Materials Project"}], "energy_above_that_mixture_meV_per_atom": 94}, "notes_on_the_results": {"notes": ["The formation energy is relative to ω-Ti (lower in r²SCAN than its usual form), antiferromagnetic δ-Mn (lower in r²SCAN than its usual form), ferromagnetic fcc Co (lower in r²SCAN than its usual form), fcc Pt and α-Ga.", "The magnetic order is undecided, since the lowest states are too close to rank with confidence."]}, "run_times": {"relaxation_and_ground_state": ["The learned potential PET-OMat, first guess at the structure, which DFT may not use (8 atoms): 9 s on 4 vCPUs (AMD EPYC).", "r²SCAN single point, 8 runs (8 atoms, spin-polarised): from 13 s (96 k-points) to 50 s (720 k-points) on 4 vCPUs (AMD EPYC), summing to 3.6 min.", "r²SCAN single point, 7 runs (spin-polarised): from 14 s (16 atoms, 200 k-points, light settings) to 56 s (16 atoms, 250 k-points, light settings) on 16 vCPUs (AMD EPYC), summing to 3.9 min.", "r²SCAN relaxation, 4 runs (spin-polarised): from 15 s (8 atoms, 288 k-points, 6 steps) to 56 s (16 atoms, 144 k-points, 9 steps) on 16 vCPUs (AMD EPYC), summing to 2.4 min.", "r²SCAN single point with band energies (8 atoms, 720 k-points, bands at 186 k-points, spin-polarised): 19 s on 16 vCPUs (AMD EPYC).", "r²SCAN single point with density of states (8 atoms, 245 k-points, 1,960-point k-mesh for the density of states, spin-polarised): 16 s on 16 vCPUs (AMD EPYC).", "r²SCAN+SOC single point with density of states (8 atoms, 245 k-points, 1,960-point k-mesh for the density of states): 39 s on 16 vCPUs (AMD EPYC).", "Together these used 2.3 vCPU-hours."]}}